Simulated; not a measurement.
{"formula": "Rb3Tb2YO6", "space_group": "C2/m", "property": "band gap", "method": {"name": "HSE06, without phonons or spin–orbit coupling", "program": "our DFT code", "known_error": "In our tests on crystals other than halides to which it gave 4 to 6 eV, HSE06 missed 14 measured band gaps by 0.4 eV on average, nearly always too narrow, and 28 edges of absorption by as much, either way."}, "notes": ["Real 4f levels can lie within the gap, and absorb light below it.", "Coordinates of k are in the reciprocal axes of the conventional cell.", "The remaining notes are on the crystal's structure and ground state.", "Tb is calculated as trivalent, with its 4f electrons held in the core, so their moment and levels are left out. Its PAW file is pslibrary's, regenerated with an added f projector that was set by agreement with VASP."], "structure": {"cell": {"a": 6.054, "b": 10.485, "c": 6.82, "beta": 107.21}, "sites": [["Rb", "2a", 0, 0, 0], ["Rb", "4g", 0, 0.3333, 0], ["Tb", "4h", 0, 0.1667, 0.5], ["Y", "2d", 0, 0.5, 0.5], ["O", "4i", 0.2268, 0, 0.6765], ["O", "8j", 0.2248, 0.334, 0.6764]], "relaxed_in": "r²SCAN", "starting_structure": "a calculated one from the Alexandria database"}, "values": {"band_gap_eV": 5.08, "gap_type": "indirect", "valence_top_at": "Γ", "conduction_bottom_at": "zone-boundary point k = (0.5, 0.5, −0.5)", "least_direct_gap_eV": 5.15, "least_direct_gap_at": "zone-boundary point k = (0.5, 0.5, −0.5)"}, "ground_state": {"method": "r²SCAN", "program": "our DFT code", "energy_above_hull_meV_per_atom": 0, "band_gap_eV": 4.08, "magnetic_order_without_4f_moments": "none"}, "notes_on_the_results": {"notes": ["The remaining notes are on the crystal's structure and ground state.", "Tb's filled 4f level can really lie above the anions' bands, and narrow the gap greatly. Tb₂O₃'s measured optical gap is 3.8 eV (quoted by Gillen et al., arXiv:1208.0503), while in our test HSE06 gave 5.1 with Tb's 4f shell frozen."]}, "run_times": {"this_property": ["Our DFT code, HSE06 single point with band energies (12 atoms, 3×3×3 k-mesh, bands at 7 k-points): 1.9 min on 16 vCPUs (Intel Xeon)."]}}